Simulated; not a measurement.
{"material": "amorphous Sc₂O₃ on monolayer WSe₂", "family": "amorphous insulators on monolayer channels", "design": {"channel": "WSe2", "host": "Sc", "guest": null, "share": 0.3, "nitrogen": 0}, "what": "one periodic stack of amorphous Sc₂O₃ and monolayer WSe₂, with two interfaces", "formula": "Sc50W12H8O79Se24", "method": "A stack is periodic, with one perfect trigonal prismatic sheet of 12 formula units between the two faces of a film of the insulator. The film was melted and quenched alone by the learned potential PET-MAD, with every mass set to 25 u, and four hydrogens on each face, which extra anions balance (two H₂O in an oxide). Restraints kept it within 21 Å, the anions apart, and each hydrogen on an anion near its face. That potential, with D3's dispersion, laid the sheet on the film and set the stack's height. Then r²SCAN+rVV10 relaxed its atoms for up to about eight steps at Γ, and r²SCAN at one other k-point lined up the sheet and the film's middle by the potentials at their atoms. The insulator's edges are medians over 6 cells of the glass alone, which PET-MAD quenched and r²SCAN relaxed. They are from PBE0 with 1/ε∞ of exact exchange, in one snapshot of PET-MAD's zero-point and 300 K vibrations. The sheet is cut from the 2H crystal, as r²SCAN+rVV10 relaxes that. Its edges are the free sheet's in HSE06, each moved as spin–orbit coupling moves r²SCAN's. The code is our DFT code, but for the crystal, the spin–orbit shifts and the glass's ε∞, which are VASP's.", "check_against_measurements": {"summary": "This method failed its check, against 20 barriers for holes by photoemission on MoS₂ and WS₂ of one or more layers. A change of insulator was 1.31 eV off (root mean square), where 0.5 was allowed and predicting no change gives 1.28. The values were 1.0 eV off, and the worst, one each of TiO₂ and ZnO, 2.5 eV. Three changes of channel on silica were 0.95 eV off, against 0.57. Six conduction edges by internal photoemission were from 0.4 eV too low to 1.4 eV too high. These figures are from before hydrogen was tethered to the anions in the melt. The channel's gap, which the barrier for electrons subtracts, is unchecked, as are the density, the permittivity and the bonds.", "properties": {}}, "caveats": ["The barriers rest on the dipoles of the film's faces, which the potential and the assumed amount of hydrogen set, and the standard errors leave that out. The potential feels no long-range field, and nothing keeps a film unpolarised. So a stack's barriers are for the film's middle, between faces whose own can differ by 2 eV. An insulator that is grown on a sheet may meet it quite differently, and its screening of the sheet's gap isn't included.", "A stack has a gap if r²SCAN gives it over 0.3 eV at its one k-point. The others are averaged in, and the mean is unsound if they are the majority.", "By our own rule, a cell is partly crystallised if its cations' strongest Bragg peak is over half a perfect crystal's. Glassy ones have 0.15 to 0.4 of it, and some lie between.", "The hybrid's gaps of these glasses can miss those of real films by about 2 eV either way. Silica's is 9.9 eV against a measured 8.9 (Afanas'ev and Stesmans, 2000).", "The quick quench leaves defects in some films, such as molecules of water, or silicon with under four anions."], "this_stack": {"electron_barrier_ev": 1.793, "hole_barrier_ev": 2.221, "r2scan_gap_at_one_k_point_ev": 2.299}, "mean_of_all_stacks": {"electron_barrier_ev": 1.898, "hole_barrier_ev": 2.117, "percent_with_a_gap": 100.0}, "partly_crystallised": false, "strongest_bragg_peak_of_the_cations": 0.249, "closest_pair_across_without_hydrogen": {"atoms": "Se–O", "angstrom": 3.14}, "hydrogens_on_no_anion": 0, "quench_ps": 14.1, "structure_from_learned_potential": {"lattice_angstrom": [[11.424, 0.0, 0.0], [-5.712, 9.894, 0.0], [0.0, 0.0, 23.417]], "sites_fractional": [["W", 0.1605, 0.6656, 0.0574], ["Se", 0.8266, 0.3337, 0.9858], ["Se", 0.8272, 0.332, 0.1276], ["W", 0.3284, 1.0, 0.0567], ["Se", 0.9942, 0.6654, 0.9863], ["Se", 0.995, 0.6672, 0.1288], ["W", 0.1623, 0.1671, 0.0555], ["Se", 0.8287, 0.8323, 0.9869], ["Se", 0.8288, 0.8345, 0.1282], ["W", 0.3272, 0.4993, 0.0571], ["Se", 0.9937, 0.1663, 0.985], ["Se", 0.9922, 0.1652, 0.1246], ["W", 0.4939, 0.8331, 0.0574], ["Se", 0.162, 0.5006, 0.9854], ["Se", 0.1601, 0.4983, 0.1282], ["W", 0.4945, 0.3329, 0.0575], ["Se", 0.1617, 0.9992, 0.9851], ["Se", 0.1621, 0.0016, 0.1267], ["W", 0.6612, 0.6664, 0.0582], ["Se", 0.3294, 0.3344, 0.9854], ["Se", 0.3267, 0.3323, 0.1275], ["W", 0.8253, 0.9984, 0.0561], ["Se", 0.4948, 0.6661, 0.9868], ["Se", 0.4934, 0.666, 0.1285], ["W", 0.6602, 0.1658, 0.0569], ["Se", 0.3272, 0.8321, 0.9863], ["Se", 0.3271, 0.833, 0.1282], ["W", 0.8281, 0.5001, 0.058], ["Se", 0.4945, 0.1671, 0.986], ["Se", 0.494, 0.1657, 0.1284], ["W", 0.9954, 0.8328, 0.0571], ["Se", 0.6622, 0.5005, 0.9876], ["Se", 0.6603, 0.4994, 0.1294], ["W", 0.9942, 0.3345, 0.056], ["Se", 0.6591, 0.999, 0.9854], ["Se", 0.6608, 0.9994, 0.1281], ["O", 0.6368, 0.6637, 0.6556], ["Sc", 0.3917, 0.559, 0.4914], ["O", 0.2129, 0.9669, 0.7616], ["O", 0.4038, 0.73, 0.6282], ["O", 0.6724, 0.1884, 0.7556], ["O", 0.2885, 0.4597, 0.6873], ["O", 0.491, 0.934, 0.744], ["Sc", 0.7331, 0.7943, 0.4942], ["Sc", 0.4976, 0.3296, 0.3168], ["Sc", 0.6143, 0.0912, 0.6806], ["O", 0.1762, 0.188, 0.7223], ["Sc", 0.6037, 0.5912, 0.8004], ["Sc", 0.4399, 0.7365, 0.7747], ["O", 0.0598, 0.4645, 0.3517], ["O", 0.8312, 0.2069, 0.3944], ["Sc", 0.7669, 0.0821, 0.4693], ["O", 0.9502, 0.3467, 0.2602], ["O", 0.2812, 0.4181, 0.5654], ["O", 0.0888, 0.9399, 0.2581], ["Sc", 0.65, 0.3395, 0.7969], ["Sc", 0.3483, 0.0148, 0.3626], ["O", 0.8704, 0.3242, 0.5707], ["O", 0.2769, 0.5468, 0.2888], ["O", 0.6854, 0.9549, 0.65], ["Sc", 0.668, 0.2729, 0.5535], ["Sc", 0.1945, 0.1275, 0.2964], ["Sc", 0.0255, 0.3387, 0.4187], ["Sc", 0.9961, 0.7853, 0.597], ["O", 0.6638, 0.311, 0.6414], ["O", 0.4243, 0.0673, 0.6677], ["O", 0.8604, 0.5956, 0.6353], ["O", 0.5282, 0.6702, 0.4312], ["Sc", 0.8314, 0.1332, 0.6058], ["O", 0.6605, 0.186, 0.4756], ["O", 0.8485, 0.2331, 0.68], ["O", 0.5253, 0.0237, 0.3833], ["O", 0.9084, 0.8162, 0.7795], ["Sc", 0.137, 0.5199, 0.7134], ["O", 0.7148, 0.46, 0.5172], ["Sc", 0.1246, 0.3575, 0.2964], ["O", 0.1169, 0.9643, 0.556], ["Sc", 0.7545, 0.8476, 0.6878], ["Sc", 0.6186, 0.4628, 0.4338], ["O", 0.2518, 0.4363, 0.4234], ["O", 0.7176, 0.5283, 0.7571], ["Sc", 0.8891, 0.6585, 0.7245], ["Sc", 0.2499, 0.3551, 0.7768], ["Sc", 0.5533, 0.8747, 0.5758], ["O", 0.5033, 0.4238, 0.6073], ["Sc", 0.8902, 0.4496, 0.3213], ["O", 0.3728, 0.897, 0.5579], ["O", 0.5797, 0.5219, 0.3512], ["O", 0.5542, 0.6844, 0.5475], ["O", 0.0009, 0.6321, 0.2957], ["O", 0.3233, 0.3387, 0.3264], ["Sc", 0.2991, 0.8863, 0.7161], ["Sc", 0.1921, 0.2774, 0.6484], ["O", 0.094, 0.5135, 0.6229], ["O", 0.2923, 0.9246, 0.4469], ["Sc", 0.0456, 0.985, 0.7339], ["O", 0.9597, 0.9426, 0.4637], ["O", 0.8322, 0.3533, 0.8244], ["O", 0.7473, 0.923, 0.4137], ["Sc", 0.9492, 0.009, 0.387], ["O", 0.8866, 0.8473, 0.3382], ["O", 0.1589, 0.0233, 0.3743], ["Sc", 0.0264, 0.0832, 0.5287], ["O", 0.0772, 0.364, 0.769], ["O", 0.4121, 0.55, 0.7949], ["O", 0.4504, 0.166, 0.541], ["Sc", 0.697, 0.575, 0.5927], ["O", 0.0712, 0.7199, 0.5245], ["O", 0.469, 0.2968, 0.7486], ["Sc", 0.1982, 0.6568, 0.3196], ["O", 0.3718, 0.1393, 0.2913], ["O", 0.4884, 0.2562, 0.3945], ["Sc", 0.1114, 0.9001, 0.4706], ["O", 0.7656, 0.0648, 0.83], ["O", 0.0393, 0.7279, 0.4155], ["Sc", 0.074, 0.4054, 0.5474], ["O", 0.6409, 0.7833, 0.7617], ["O", 0.1286, 0.2219, 0.2411], ["O", 0.2597, 0.6994, 0.7441], ["Sc", 0.5268, 0.8439, 0.3977], ["O", 0.981, 0.2199, 0.4882], ["Sc", 0.4669, 0.0216, 0.4903], ["O", 0.8019, 0.986, 0.5391], ["O", 0.4424, 0.409, 0.4724], ["O", 0.5633, 0.913, 0.485], ["Sc", 0.7975, 0.9092, 0.8122], ["O", 0.2416, 0.8489, 0.3196], ["Sc", 0.8731, 0.2205, 0.7693], ["O", 0.0743, 0.208, 0.3632], ["Sc", 0.302, 0.015, 0.5964], ["O", 0.182, 0.8273, 0.6416], ["O", 0.7833, 0.4404, 0.3986], ["O", 0.2511, 0.2359, 0.8358], ["Sc", 0.5793, 0.0411, 0.818], ["O", 0.2094, 0.1728, 0.4874], ["O", 0.7587, 0.6606, 0.4403], ["O", 0.6341, 0.0863, 0.5836], ["O", 0.0318, 0.2018, 0.5975], ["Sc", 0.44, 0.5725, 0.6265], ["O", 0.2561, 0.6169, 0.5194], ["Sc", 0.6989, 0.7269, 0.3671], ["Sc", 0.3681, 0.2941, 0.5435], ["O", 0.4727, 0.838, 0.85], ["Sc", 0.1872, 0.6858, 0.4562], ["O", 0.6781, 0.3072, 0.2998], ["O", 0.8905, 0.0275, 0.7427], ["O", 0.5941, 0.4443, 0.8554], ["O", 0.5007, 0.1561, 0.8391], ["O", 0.3156, 0.6991, 0.3917], ["Sc", 0.2759, 0.2753, 0.4157], ["Sc", 0.8958, 0.5766, 0.4696], ["O", 0.9428, 0.857, 0.6685], ["Sc", 0.0437, 0.8101, 0.33], ["O", 0.8298, 0.743, 0.5513], ["Sc", 0.8766, 0.4212, 0.6487], ["O", 0.9666, 0.5318, 0.7209], ["O", 0.2928, 0.1869, 0.6203], ["Sc", 0.6677, 0.2257, 0.3919], ["O", 0.688, 0.7355, 0.8648], ["Sc", 0.3376, 0.148, 0.8013], ["Sc", 0.4794, 0.2758, 0.6662], ["Sc", 0.2361, 0.7094, 0.591], ["O", 0.0201, 0.4853, 0.4706], ["Sc", 0.4039, 0.5606, 0.3539], ["O", 0.5521, 0.7499, 0.3296], ["H", 0.0595, 0.1707, 0.2131], ["H", 0.9184, 0.3233, 0.2214], ["H", 0.1496, 0.9286, 0.2332], ["H", 0.6627, 0.2441, 0.2695], ["H", 0.7195, 0.7061, 0.8968], ["H", 0.4938, 0.8019, 0.8831], ["H", 0.5223, 0.3963, 0.8824], ["H", 0.9067, 0.4288, 0.8429]]}, "structure_after_r2scan": {"lattice_angstrom": [[11.424, 0.0, 0.0], [-5.712, 9.894, 0.0], [0.0, 0.0, 23.417]], "sites_fractional": [["W", 0.1767, 0.7422, 0.0538], ["Se", 0.8424, 0.4096, 0.982], ["Se", 0.8432, 0.408, 0.1252], ["W", 0.3433, 0.075, 0.0535], ["Se", 0.0096, 0.7416, 0.9826], ["Se", 0.0107, 0.743, 0.1255], ["W", 0.1772, 0.2423, 0.0529], ["Se", 0.8434, 0.9084, 0.9824], ["Se", 0.8447, 0.9108, 0.1253], ["W", 0.3427, 0.5743, 0.0542], ["Se", 0.0098, 0.2424, 0.9814], ["Se", 0.009, 0.2423, 0.1229], ["W", 0.5092, 0.9087, 0.054], ["Se", 0.1774, 0.576, 0.9822], ["Se", 0.1756, 0.5748, 0.1252], ["W", 0.5086, 0.408, 0.0544], ["Se", 0.1769, 0.075, 0.9817], ["Se", 0.1774, 0.0761, 0.1244], ["W", 0.6776, 0.7428, 0.0548], ["Se", 0.344, 0.4092, 0.982], ["Se", 0.3415, 0.4074, 0.1256], ["W", 0.8423, 0.0751, 0.0527], ["Se", 0.5105, 0.7413, 0.9838], ["Se", 0.5093, 0.7419, 0.1256], ["W", 0.6764, 0.2424, 0.0535], ["Se", 0.3431, 0.9084, 0.9822], ["Se", 0.3428, 0.9086, 0.1254], ["W", 0.844, 0.5753, 0.0547], ["Se", 0.5092, 0.2423, 0.9825], ["Se", 0.5096, 0.2414, 0.1253], ["W", 0.0104, 0.9091, 0.0537], ["Se", 0.6768, 0.5746, 0.9846], ["Se", 0.6764, 0.575, 0.126], ["W", 0.0094, 0.4095, 0.053], ["Se", 0.6748, 0.0751, 0.9818], ["Se", 0.6769, 0.0758, 0.1248], ["O", 0.6319, 0.6436, 0.6565], ["Sc", 0.387, 0.5389, 0.4917], ["O", 0.2131, 0.9483, 0.7627], ["O", 0.4005, 0.7099, 0.6285], ["O", 0.6706, 0.1704, 0.7571], ["O", 0.2847, 0.4385, 0.6883], ["O", 0.4912, 0.9164, 0.7436], ["Sc", 0.729, 0.7747, 0.4948], ["Sc", 0.4917, 0.3103, 0.3169], ["Sc", 0.6119, 0.0736, 0.6821], ["O", 0.1797, 0.1697, 0.7268], ["Sc", 0.601, 0.5714, 0.8034], ["Sc", 0.4405, 0.7194, 0.7741], ["O", 0.0537, 0.4443, 0.3519], ["O", 0.8261, 0.1865, 0.3954], ["Sc", 0.7624, 0.0632, 0.4698], ["O", 0.9413, 0.3238, 0.2612], ["O", 0.2768, 0.3984, 0.5661], ["O", 0.0867, 0.9206, 0.2573], ["Sc", 0.6496, 0.3218, 0.8], ["Sc", 0.3421, 0.9961, 0.3633], ["O", 0.8664, 0.3044, 0.5713], ["O", 0.2699, 0.5259, 0.2894], ["O", 0.6821, 0.9361, 0.6505], ["Sc", 0.6641, 0.2533, 0.5544], ["Sc", 0.189, 0.1081, 0.2959], ["Sc", 0.023, 0.3192, 0.419], ["Sc", 0.9918, 0.7643, 0.5987], ["O", 0.6604, 0.2905, 0.6424], ["O", 0.4213, 0.0483, 0.6683], ["O", 0.8555, 0.5751, 0.6367], ["O", 0.5234, 0.6506, 0.4316], ["Sc", 0.8277, 0.1148, 0.6065], ["O", 0.6551, 0.1661, 0.4761], ["O", 0.845, 0.2137, 0.6809], ["O", 0.5193, 0.0039, 0.384], ["O", 0.9125, 0.801, 0.783], ["Sc", 0.1338, 0.5003, 0.7146], ["O", 0.7109, 0.4408, 0.5173], ["Sc", 0.1172, 0.3359, 0.2964], ["O", 0.1117, 0.9442, 0.5574], ["Sc", 0.7513, 0.8287, 0.6886], ["Sc", 0.6145, 0.4427, 0.4351], ["O", 0.2478, 0.4154, 0.4234], ["O", 0.7197, 0.513, 0.7618], ["Sc", 0.8886, 0.6409, 0.7267], ["Sc", 0.2497, 0.34, 0.7795], ["Sc", 0.5502, 0.8551, 0.5763], ["O", 0.4991, 0.4038, 0.6074], ["Sc", 0.8835, 0.4283, 0.3212], ["O", 0.3682, 0.8768, 0.5587], ["O", 0.5731, 0.5012, 0.3523], ["O", 0.5502, 0.6635, 0.5478], ["O", 0.9949, 0.6117, 0.2963], ["O", 0.3163, 0.3181, 0.3256], ["Sc", 0.2981, 0.8678, 0.717], ["Sc", 0.1856, 0.2545, 0.6518], ["O", 0.0901, 0.4928, 0.6239], ["O", 0.2867, 0.906, 0.448], ["Sc", 0.044, 0.9638, 0.7358], ["O", 0.9549, 0.9224, 0.4643], ["O", 0.8315, 0.3328, 0.8267], ["O", 0.7423, 0.9025, 0.4145], ["Sc", 0.9441, 0.9901, 0.3877], ["O", 0.883, 0.8287, 0.3391], ["O", 0.1558, 0.0078, 0.3743], ["Sc", 0.0209, 0.0622, 0.5298], ["O", 0.0742, 0.3437, 0.7699], ["O", 0.4111, 0.5338, 0.7952], ["O", 0.4458, 0.1464, 0.5424], ["Sc", 0.693, 0.5565, 0.5937], ["O", 0.066, 0.7, 0.5251], ["O", 0.4731, 0.2802, 0.749], ["Sc", 0.1922, 0.6365, 0.3201], ["O", 0.3662, 0.12, 0.2918], ["O", 0.4804, 0.2361, 0.3949], ["Sc", 0.1053, 0.8789, 0.4724], ["O", 0.7626, 0.0441, 0.8302], ["O", 0.0352, 0.7082, 0.4158], ["Sc", 0.0709, 0.3865, 0.5482], ["O", 0.6414, 0.7635, 0.7626], ["O", 0.1146, 0.1969, 0.2402], ["O", 0.2599, 0.6805, 0.7435], ["Sc", 0.5212, 0.8238, 0.3981], ["O", 0.977, 0.2, 0.4887], ["Sc", 0.4617, 0.0016, 0.4915], ["O", 0.7973, 0.9665, 0.5397], ["O", 0.4371, 0.3882, 0.4732], ["O", 0.5589, 0.8931, 0.4856], ["Sc", 0.7969, 0.8897, 0.8136], ["O", 0.2359, 0.8295, 0.3206], ["Sc", 0.87, 0.1996, 0.7705], ["O", 0.0676, 0.1888, 0.3628], ["Sc", 0.2979, 0.9957, 0.5976], ["O", 0.1785, 0.8078, 0.6425], ["O", 0.7777, 0.4199, 0.3992], ["O", 0.2682, 0.2323, 0.8397], ["Sc", 0.5767, 0.022, 0.8189], ["O", 0.2037, 0.1525, 0.4881], ["O", 0.7537, 0.6408, 0.4408], ["O", 0.63, 0.0671, 0.5836], ["O", 0.028, 0.1802, 0.5989], ["Sc", 0.435, 0.5506, 0.6271], ["O", 0.2506, 0.5965, 0.5202], ["Sc", 0.6936, 0.7066, 0.3674], ["Sc", 0.3621, 0.2742, 0.5448], ["O", 0.4686, 0.8193, 0.8492], ["Sc", 0.1832, 0.6677, 0.4571], ["O", 0.6704, 0.2859, 0.3011], ["O", 0.8891, 0.0076, 0.7429], ["O", 0.581, 0.4197, 0.8576], ["O", 0.4982, 0.1372, 0.8399], ["O", 0.3105, 0.6792, 0.3924], ["Sc", 0.2739, 0.2533, 0.4163], ["Sc", 0.892, 0.5555, 0.4695], ["O", 0.9389, 0.8336, 0.6713], ["Sc", 0.0384, 0.7901, 0.3299], ["O", 0.8265, 0.7251, 0.5527], ["Sc", 0.8733, 0.4019, 0.65], ["O", 0.9643, 0.5132, 0.7222], ["O", 0.2871, 0.1669, 0.6217], ["Sc", 0.6621, 0.2047, 0.3922], ["O", 0.6886, 0.7187, 0.8662], ["Sc", 0.3379, 0.1322, 0.801], ["Sc", 0.4762, 0.2561, 0.6669], ["Sc", 0.2325, 0.6897, 0.5922], ["O", 0.0168, 0.4661, 0.4709], ["Sc", 0.3983, 0.5394, 0.354], ["O", 0.5468, 0.7298, 0.3301], ["H", 0.0404, 0.1375, 0.216], ["H", 0.9032, 0.2848, 0.2248], ["H", 0.1497, 0.9076, 0.2344], ["H", 0.6532, 0.2213, 0.2711], ["H", 0.7226, 0.6892, 0.8974], ["H", 0.4897, 0.7847, 0.8829], ["H", 0.4922, 0.3626, 0.8739], ["H", 0.9086, 0.409, 0.8435]]}, "definitions": "The barrier for holes is the channel's valence edge less the insulator's, and that for electrons is the insulator's conduction edge less the channel's. By our own rule, the glass's valence edge passes over one filled level for every 20 anions, which in oxides usually puts it 0.2 to 0.7 eV under the highest, and with nitrogen can put it further. Its conduction edge passes over up to as many empty levels that are spread over fewer than ten atoms.", "run_times": ["r²SCAN and HSE06 on the channel in our DFT code, 2 runs (3 to 12 atoms): 24 to 45 s each on 16 vCPUs (AMD EPYC, Intel Xeon).", "melt, quench and vibrations of the glass with PET-MAD, 6 runs (105 atoms): 959 to 2,937 s each on 4 vCPUs (AMD EPYC, Intel Xeon).", "r²SCAN relaxation of the glass in our DFT code, 6 runs (105 atoms): 75 to 466 s each on 16 vCPUs (AMD EPYC, Intel Xeon).", "levels of the glass in our DFT code, once with HSE06 and twice with dielectric-dependent PBE0, 6 runs (105 atoms): 253 to 497 s each on 16 vCPUs (AMD EPYC).", "melt and quench of the film with PET-MAD, 16 runs (137 atoms): 1,564 to 3,142 s each on 4 vCPUs (AMD EPYC).", "relaxation of the sheet on the film with PET-MAD and D3, 16 runs (173 atoms): 366 to 597 s each on 4 vCPUs (AMD EPYC, Intel Xeon).", "r²SCAN+rVV10 relaxation of the stack in our DFT code, 16 runs (173 atoms): 78 to 291 s each on 16 vCPUs (AMD EPYC, Intel Xeon)."]}